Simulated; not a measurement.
{"formula": "VBO3", "space_group": "R-3c", "property": "relaxed structure and ground state", "method": {"name": "BEEF-vdW", "program": "VASP 6.6.1", "in_general": "The crystal is relaxed with density functional theory in VASP, a plane-wave PAW code, using BEEF-vdW, a nonlocal van der Waals functional that was trained on molecules, solids and surfaces, with spin. DFT starts from a learned potential's guess (PET-MAD or PET-OMat) where that lies near the starting structure, and from the starting structure too where the guess goes far. A few collinear magnetic orders are tried wherever a moment survives, and the relaxation keeps the starting symmetry unless such an order lowers it. All this is at 0 K, for perfectly ordered crystals, without zero-point energy, spin–orbit coupling or a Hubbard U. VASP gives the energies, forces and stresses, and our own optimiser moves the atoms and the cell, with the stress corrected for the finite cutoff.", "caveats": ["The ground state's runs didn't search the filling of the open d or f shell, so a state of lower energy, perhaps with a gap, may have been missed."]}, "values": {"volume_Å3_per_atom": 9.23, "density_g_per_cm3": 3.95, "formation_energy_eV_per_atom": -2.33, "band_gap_eV": 0.0, "magnetic_order": "ferromagnetic", "net_spin_moment_μB_per_formula_unit": 2.0, "largest_atomic_spin_moment_μB": 1.63}, "structure": {"cell": {"a": 4.657, "c": 14.736}, "sites": [["V", "6b", 0, 0, 0], ["B", "6a", 0, 0, 0.25], ["O", "18e", 0.2978, 0, 0.25]], "relaxed_in": "BEEF-vdW", "starting_structure": "a measured one from the Crystallography Open Database", "before_relaxation": {"space_group": "R-3c", "cell": {"a": 4.62, "c": 14.509}, "sites": [["V", "6b", 0, 0, 0], ["B", "6a", 0, 0, 0.25], ["O", "18e", 0.3003, 0, 0.25]]}}, "measured": ["Measured at an unlisted temperature: a = 4.620 Å and c = 14.509 Å (Huppertz and Haberer, Zeitschrift für Naturforschung B 63, 713, 2008; COD 7209472). That crystal was made under high pressure. The relaxed volume is 3.2% larger. In the measured cell, the relaxed fractional coordinates put every atom within 0.02 Å of its measured place."], "notes_on_the_results": {"notes": ["Relaxed VBO₃: space group R-3c, 10 atoms in the primitive cell, 9.23 Å³ per atom, 3.95 g/cm³", "Neighbours: V has 6 O at 2.05 Å [VO₆ octahedron]. B has 3 O at 1.39 Å. O has 1 B at 1.39 Å and 2 V at 2.05 Å. The shortest V–V distance is 3.64 Å.", "Formation energy: −2.330 eV per atom, from bcc V (space group Im-3m), α-rhombohedral B (space group R-3m) and O₂ molecules.", "Magnetism: ferromagnetic, with a net moment of 2.00 μB per formula unit (μ₀M = 0.505 T). The moments within atomic spheres, whose radii are about 0.4 of each atom's shortest bond and so grow with it, are V 1.63 μB.", "This is the lowest state found from 12 collinear starts. On the structure relaxed from parallel spins, rougher runs with fewer k-points give the states these energies in meV per V, by the share of V–V pairs that are opposed: parallel, 0; 1/6 at 3.64 Å and 1/3 at 4.66 Å, +13.6; 1/3 at 3.64 Å and 2/3 at 4.66 Å, +22; half at 3.64 Å and 2/3 at 4.66 Å, +29; all at 3.64 Å and none at 4.66 Å, +61. With each relaxed and with the full k-points, the best other state of short period lies 23 meV per V higher. An order that turns over less often, as with two layers up and two down, or unevenly, as with one spin in four, lies closer to parallel spins, at +13.2 meV per V with the full k-points, but isn't counted as the best other state. The list leaves out further states, from +32 up.", "The V ions lie on a symmetry axis with their d level partly filled. Uniform strains that split it led to no clearly lower state, but no run started from a Jahn–Teller distortion that alternates from ion to ion. So BEEF-vdW could have missed a gap that needs such a distortion, or an order of the orbitals or charges.", "Band gap (BEEF-vdW): none, so it is a metal. The density of states at the Fermi level, averaged over about 0.1 eV, is 0.33 per eV per atom. Its spin polarisation is 100%, in favour of the majority spin. It is a half-metal: the minority spin has a gap of 3.94 eV, with the Fermi level 2.47 eV above the gap's lower edge."]}, "run_times": {"this_calculation": ["The learned potential PET-OMat, first guess at the structure, which DFT may not use (10 atoms): 8 s on 4 vCPUs (AMD EPYC).", "VASP, BEEF-vdW single point, 13 runs (10 atoms): from 30 s (196 k-points, light settings) to 5.2 min (864 k-points, spin-polarised) on 16 vCPUs, summing to 20 min.", "VASP, BEEF-vdW single point, 7 runs (spin-polarised): from 88 s (20 atoms, 100 k-points, light settings) to 55 min (40 atoms, 216 k-points) on 32 vCPUs, summing to 75 min.", "The learned potential PET-OMat, finite-difference Hessian to precondition DFT's relaxation, 6 runs: from 8 s to 12 s (both of those: 10 atoms) on 4 vCPUs, summing to 63 s.", "VASP, BEEF-vdW relaxation, 3 runs (10 atoms, spin-polarised): from 4.9 min (200 k-points, 4 steps) to 15 min (245 k-points, 6 steps) on 16 vCPUs (AMD EPYC), summing to 32 min.", "VASP, BEEF-vdW relaxation, 3 runs (spin-polarised, 3 steps): from 5.5 min (20 atoms, 60 k-points) to 36 min (40 atoms, 60 k-points) on 32 vCPUs, summing to 67 min.", "VASP, BEEF-vdW single point with band energies (10 atoms, 864 k-points, bands at 165 k-points, spin-polarised): 4.2 min on 16 vCPUs (Intel Xeon).", "Together these used 91 vCPU-hours."]}}